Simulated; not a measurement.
{"formula": "LaRu4P12", "space_group": "Im-3", "property": "relaxed structure and ground state", "method": {"name": "optB86b-vdW", "program": "VASP 6.6.1", "in_general": "The crystal is relaxed with density functional theory in VASP, a plane-wave PAW code, using optB86b-vdW, a nonlocal van der Waals functional, with spin. DFT starts from a learned potential's guess (PET-MAD or PET-OMat) where that lies near the starting structure, and from the starting structure too where the guess goes far. A few collinear magnetic orders are tried wherever a moment survives, and the relaxation keeps the starting symmetry unless such an order lowers it. All this is at 0 K, for perfectly ordered crystals, without zero-point energy, spin–orbit coupling or a Hubbard U. VASP gives the energies, forces and stresses, and our own optimiser moves the atoms and the cell, with the stress corrected for the finite cutoff."}, "values": {"volume_Å3_per_atom": 15.57, "density_g_per_cm3": 5.74, "formation_energy_eV_per_atom": -0.724, "band_gap_eV": 0.0, "magnetic_order": "none"}, "structure": {"cell": {"a": 8.09}, "sites": [["La", "2a", 0, 0, 0], ["Ru", "8c", 0.25, 0.25, 0.25], ["P", "24g", 0, 0.1445, 0.3576]], "relaxed_in": "optB86b-vdW", "starting_structure": "a calculated one from the Materials Project", "before_relaxation": {"space_group": "Im-3", "cell": {"a": 8.08}, "sites": [["La", "2a", 0, 0, 0], ["Ru", "8c", 0.25, 0.25, 0.25], ["P", "24g", 0, 0.1437, 0.3586]]}}, "notes_on_the_results": {"notes": ["Relaxed LaRu₄P₁₂: space group Im-3, 17 atoms in the primitive cell, 15.57 Å³ per atom, 5.74 g/cm³", "Neighbours: La has 12 P at 3.12 Å and 8 Ru at 3.50 Å. Ru has 6 P at 2.36 Å and 2 La at 3.50 Å [RuP₆ octahedron, angles 82 to 98°]. P has 2 P at 2.30 and 2.34 Å, 2 Ru at 2.36 Å and 1 La at 3.12 Å.", "Formation energy: −0.724 eV per atom, from double hcp La (space group P6_3/mmc), hcp Ru (space group P6_3/mmc) and black P (space group Cmce; measured enthalpies usually start from red P or else from white P, which lies higher).", "Magnetism: no moments survive from a start with parallel spins.", "Band gap (optB86b-vdW): none, so it is a metal. The density of states at the Fermi level, averaged over about 0.1 eV, is 0.28 per eV per atom."]}, "run_times": {"this_calculation": ["VASP, optB86b-vdW single point, 2 runs (17 atoms): 53 s (3×3×3 k-mesh, spin-polarised, light settings) and 1.7 min (6×6×6 k-mesh) on 32 vCPUs (Intel Xeon).", "The learned potential PET-OMat, finite-difference Hessian to precondition DFT's relaxation (17 atoms): 9 s on 4 vCPUs (AMD EPYC).", "VASP, optB86b-vdW relaxation (17 atoms, 5×5×5 k-mesh, 4 steps): 3.8 min on 32 vCPUs (Intel Xeon).", "VASP, optB86b-vdW single point with band energies (17 atoms, 6×6×6 k-mesh, bands at 35 k-points): 3.1 min on 32 vCPUs (AMD EPYC).", "Together these used 5.0 vCPU-hours."]}}